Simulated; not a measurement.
{"material": "Ni(001) on Nb₂O₅(100) (B-type pentoxide structure)", "family": "metal films on oxides and halides", "design": {"metal": "Ni(001)", "substrate": "Nb2O5(100)"}, "interface": "Ni(001) on Nb₂O₅(100) (B-type pentoxide structure)", "metal_structure": "fcc", "model": "A clean film on a clean face, at 0 K. It is strained to a common cell with at least six of its atoms to a layer, and never to a smaller one or a multiple of that, even where the two lattices match, so it usually meets the face at many different sites. The work of adhesion is the work to part them, or twice the metal's surface energy if that is less. The contact angle follows from it by the Young–Dupré equation.", "method": "r²SCAN+rVV10 with PAW at 450 eV, in the DFT code. The learned potential PET-MAD searched for the face's reconstruction and the film's placing, and DFT relaxed the lowest that it found, with the ceramic's lower half held and the film's outer layers rigid. There is no dipole correction. Each material's crystal and surface energy, and an insulator's band edges, were calculated once beforehand, and aren't among this design's timed runs.", "check_against_measurements": {"summary": "The work of adhesion was compared with published wetting, mostly read at second hand (Harding 1970, Ogino 1973, Li 1992, Gladkikh 2015, and others). Nearly all is of liquid drops, whose works were divided by 0.78, the median ratio of the liquids' measured tensions to the calculated surface energies. On 46 pairs, changes were 0.73 J/m² off, against 0.84 for predicting none, but changes of substrate alone were no better than predicting none, and Fe, Co and Ni on silica came out about 1 J/m² too low. So the least change is supported only for a change of metal. A single contact angle, fitted to all pairs, does better, at 0.60. Pairs that reacted in the laboratory were left out, though some are allowed here, such as Ti on MgO. The angle was not scored, and the height and the barrier are unchecked. Three pairs that were found later, on Y₂O₃ and BaTiO₃, were missed by 0.4 to 0.6 J/m², and leave those figures nearly as they are. Only 16 of the listed crystals were compared, so the rest are unchecked, as are films of Sb, Bi and compounds.", "properties": {"work of adhesion": {"bar": "missed, with an error in a change of 0.73 J/m² where at most 0.45 was allowed, and 73% of signs right where 80% were needed", "least_change_taken_as_resolved": "0.8 J/m²"}}, "failed": {"a work of adhesion's change between two substrates": "an error in a change of 0.68 J/m², against a bar of 0.45 and 0.60 for predicting no change"}}, "warnings": ["A barrier below about 1 eV may be no barrier at all, since r²SCAN's Fermi level stops near its own conduction edge, which lies up to 0.8 eV below HSE06's.", "The pair was screened for reactions by a potential with no spin, which can miss this metal's.", "There is no Hubbard U, and no spin unless the metal is a magnet, so electrons that pass to the oxide's cations are poorly described."], "work_of_adhesion_J_per_m2": 1.47, "work_to_part_J_per_m2": 1.47, "work_to_part_before_sides_relax_J_per_m2": 1.76, "work_to_part_by_PET_MAD_J_per_m2": 1.12, "given_back_as_sides_relax_J_per_m2": {"film": 0.05, "ceramic": 0.24}, "contact_angle_degrees": 120, "metal_surface_energy_J_per_m2": 2.91, "ceramic_surface_energy_mean_of_both_faces_J_per_m2": 1.17, "first_layer_above_highest_ceramic_atom_angstrom": 1.68, "first_layer_to_nearest_ceramic_atom": {"Ni–O": {"least_angstrom": 1.89, "mean_angstrom": 2.42, "film_atoms": 14, "film_atoms_near_the_least": 7, "near_means_within_angstrom": 0.35}, "Ni–Nb": {"least_angstrom": 2.83, "mean_angstrom": 3.02, "film_atoms": 14, "film_atoms_near_the_least": 12, "near_means_within_angstrom": 0.35}}, "in_the_top_angstrom_of_a_cell_of_the_bare_face": "4 O and 2 Nb", "area_angstrom2": 81.0, "film_principal_strains": [-0.007, -0.0298], "angle_as_laid_between_film_shortest_in_plane_bond_and_face_shortest_repeat_degrees": 0.0, "k_mesh": [5, 2, 1], "electron_barrier_with_HSE06_edges_eV": 0.45, "ceramic_HSE06_gap_on_its_mesh_eV": 4.18, "barrier_range_over_the_middle_atoms_eV": 0.19, "barrier_definition": "The bulk's HSE06 conduction edge, lined up on the electrostatic potential at the slab's middle atoms, less the slab's r²SCAN+rVV10 Fermi level. The range is the span of those atoms' line-ups. That span is between single sites of a thin, relaxed slab, and isn't the mean's error. In 173 test designs the innermost atoms alone moved the mean by at most about 0.25 eV.", "bulk_HSE06_and_r2SCAN_edges_seconds_on_16_CPUs": 34, "crystals": ["Nb₂O₅ is indexed in C2/c, with a = 12.775 Å, b = 4.868 Å, c = 5.549 Å, β = 105.1°, as DFT relaxed it. It started from the Crystallography Open Database's entry 1528678, which PET-MAD relaxed first."], "structure_relaxed_by_PET_MAD": {"cell_angstrom": [[4.868, 0.0, 0.0], [0.0, 16.646, 0.0], [0.0, 0.0, 29.45]], "elements": ["O", "O", "O", "O", "O", "O", "Nb", "Nb", "Nb", "Nb", "Nb", "Nb", "O", "O", "O", "O", "O", "O", "O", "O", "O", "O", "O", "O", "O", "O", "O", "O", "O", "O", "Nb", "Nb", "Nb", "Nb", "Nb", "Nb", "O", "O", "O", "O", "O", "O", "O", "O", "O", "O", "O", "O", "Nb", "Nb", "Nb", "Nb", "Nb", "Nb", "O", "O", "O", "O", "O", "O", "O", "O", "O", "O", "O", "O", "O", "O", "O", "O", "O", "O", "Nb", "Nb", "Nb", "Nb", "Nb", "Nb", "O", "O", "O", "O", "O", "O", "Ni", "Ni", "Ni", "Ni", "Ni", "Ni", "Ni", "Ni", "Ni", "Ni", "Ni", "Ni", "Ni", "Ni", "Ni", "Ni", "Ni", "Ni", "Ni", "Ni", "Ni", "Ni", "Ni", "Ni", "Ni", "Ni", "Ni", "Ni", "Ni", "Ni", "Ni", "Ni", "Ni", "Ni", "Ni", "Ni", "Ni", "Ni", "Ni", "Ni", "Ni", "Ni", "Ni", "Ni", "Ni", "Ni", "Ni", "Ni", "Ni", "Ni", "Ni", "Ni", "Ni", "Ni", "Ni", "Ni"], "positions_angstrom": [[4.707, 3.456, 5.5], [4.707, 9.005, 5.5], [4.707, 14.554, 5.5], [0.163, 0.683, 5.501], [0.163, 6.231, 5.501], [0.163, 11.78, 5.501], [1.08, 4.612, 6.29], [1.08, 10.16, 6.29], [1.08, 15.709, 6.29], [3.786, 1.837, 6.291], [3.786, 7.386, 6.291], [3.786, 12.934, 6.291], [2.322, 3.198, 6.31], [2.322, 8.746, 6.31], [2.322, 14.295, 6.31], [2.548, 0.423, 6.31], [2.548, 5.971, 6.31], [2.548, 11.52, 6.31], [4.365, 1.952, 8.089], [4.365, 7.501, 8.089], [4.365, 13.049, 8.089], [0.503, 4.726, 8.088], [0.503, 10.275, 8.088], [0.503, 15.823, 8.088], [2.157, 1.088, 9.42], [2.157, 6.636, 9.42], [2.157, 12.185, 9.42], [2.711, 3.862, 9.42], [2.711, 9.411, 9.42], [2.711, 14.96, 9.42], [3.686, 2.398, 9.815], [3.686, 7.946, 9.815], [3.686, 13.495, 9.815], [1.182, 5.172, 9.814], [1.182, 10.72, 9.814], [1.182, 16.269, 9.814], [4.518, 0.518, 10.628], [4.518, 6.066, 10.628], [4.518, 11.615, 10.628], [0.35, 3.292, 10.628], [0.35, 8.84, 10.628], [0.35, 14.389, 10.628], [2.775, 2.233, 11.764], [2.784, 7.775, 11.736], [2.777, 13.327, 11.735], [2.086, 5.002, 11.756], [2.085, 10.552, 11.729], [2.088, 16.108, 11.75], [3.625, 0.343, 12.528], [3.636, 5.879, 12.498], [3.635, 11.426, 12.485], [1.243, 3.114, 12.549], [1.232, 8.653, 12.486], [1.232, 14.208, 12.499], [4.588, 4.425, 12.963], [4.584, 9.969, 12.944], [4.587, 15.528, 12.947], [0.274, 1.656, 12.959], [0.287, 7.198, 12.951], [0.274, 12.75, 12.943], [1.873, 3.508, 14.378], [1.933, 9.136, 14.256], [1.911, 14.652, 14.291], [2.969, 0.764, 14.351], [2.95, 6.351, 14.279], [2.917, 11.892, 14.251], [0.196, 5.299, 15.965], [0.237, 10.908, 15.899], [0.262, 16.417, 15.989], [4.643, 2.507, 16.051], [4.666, 8.114, 15.95], [4.569, 13.677, 15.907], [1.252, 3.734, 16.136], [1.296, 9.317, 15.985], [1.273, 14.775, 16.031], [3.599, 0.899, 16.101], [3.578, 6.541, 16.016], [3.568, 12.053, 15.978], [2.249, 2.079, 17.041], [2.216, 7.718, 16.795], [2.113, 13.103, 16.804], [2.63, 4.976, 16.854], [2.701, 10.417, 16.8], [2.698, 15.863, 16.876], [4.83, 17.513, 18.795], [4.876, 15.139, 18.769], [4.823, 12.76, 18.745], [4.878, 10.376, 18.732], [4.776, 7.995, 18.701], [4.956, 5.618, 18.701], [4.77, 19.89, 18.74], [7.276, 17.552, 18.657], [7.297, 15.194, 18.635], [7.271, 12.795, 18.631], [7.303, 10.38, 18.645], [7.204, 7.969, 18.638], [7.41, 5.581, 18.635], [7.175, 19.888, 18.644], [6.041, 18.716, 20.464], [6.079, 16.336, 20.455], [6.083, 13.965, 20.439], [6.071, 11.575, 20.433], [6.065, 9.189, 20.435], [6.068, 6.807, 20.433], [6.085, 4.432, 20.441], [3.595, 18.711, 20.465], [3.614, 16.342, 20.454], [3.617, 13.959, 20.438], [3.613, 11.582, 20.437], [3.614, 9.188, 20.431], [3.622, 6.806, 20.433], [3.638, 4.434, 20.448], [4.843, 17.519, 22.216], [4.843, 15.141, 22.216], [4.843, 12.763, 22.216], [4.843, 10.385, 22.216], [4.843, 8.007, 22.216], [4.843, 5.629, 22.216], [4.843, 19.897, 22.216], [7.277, 17.519, 22.216], [7.277, 15.141, 22.216], [7.277, 12.763, 22.216], [7.277, 10.385, 22.216], [7.277, 8.007, 22.216], [7.277, 5.629, 22.216], [7.277, 19.897, 22.216], [6.06, 18.708, 23.95], [6.06, 16.33, 23.95], [6.06, 13.952, 23.95], [6.06, 11.574, 23.95], [6.06, 9.196, 23.95], [6.06, 6.818, 23.95], [6.06, 4.44, 23.95], [3.626, 18.708, 23.95], [3.626, 16.33, 23.95], [3.626, 13.952, 23.95], [3.626, 11.574, 23.95], [3.626, 9.196, 23.95], [3.626, 6.818, 23.95], [3.626, 4.44, 23.95]]}, "structure_relaxed_by_DFT": {"cell_angstrom": [[4.868, 0.0, 0.0], [0.0, 16.646, 0.0], [0.0, 0.0, 29.45]], "elements": ["O", "O", "O", "O", "O", "O", "Nb", "Nb", "Nb", "Nb", "Nb", "Nb", "O", "O", "O", "O", "O", "O", "O", "O", "O", "O", "O", "O", "O", "O", "O", "O", "O", "O", "Nb", "Nb", "Nb", "Nb", "Nb", "Nb", "O", "O", "O", "O", "O", "O", "O", "O", "O", "O", "O", "O", "Nb", "Nb", "Nb", "Nb", "Nb", "Nb", "O", "O", "O", "O", "O", "O", "O", "O", "O", "O", "O", "O", "O", "O", "O", "O", "O", "O", "Nb", "Nb", "Nb", "Nb", "Nb", "Nb", "O", "O", "O", "O", "O", "O", "Ni", "Ni", "Ni", "Ni", "Ni", "Ni", "Ni", "Ni", "Ni", "Ni", "Ni", "Ni", "Ni", "Ni", "Ni", "Ni", "Ni", "Ni", "Ni", "Ni", "Ni", "Ni", "Ni", "Ni", "Ni", "Ni", "Ni", "Ni", "Ni", "Ni", "Ni", "Ni", "Ni", "Ni", "Ni", "Ni", "Ni", "Ni", "Ni", "Ni", "Ni", "Ni", "Ni", "Ni", "Ni", "Ni", "Ni", "Ni", "Ni", "Ni", "Ni", "Ni", "Ni", "Ni", "Ni", "Ni"], "positions_angstrom": [[4.707, 3.456, 5.5], [4.707, 9.005, 5.5], [4.707, 14.554, 5.5], [0.163, 0.683, 5.501], [0.163, 6.231, 5.501], [0.163, 11.78, 5.501], [1.08, 4.612, 6.29], [1.08, 10.16, 6.29], [1.08, 15.709, 6.29], [3.786, 1.837, 6.291], [3.786, 7.386, 6.291], [3.786, 12.934, 6.291], [2.322, 3.198, 6.31], [2.322, 8.746, 6.31], [2.322, 14.295, 6.31], [2.548, 0.423, 6.31], [2.548, 5.971, 6.31], [2.548, 11.52, 6.31], [4.365, 1.952, 8.089], [4.365, 7.501, 8.089], [4.365, 13.049, 8.089], [0.503, 4.726, 8.088], [0.503, 10.275, 8.088], [0.503, 15.823, 8.088], [2.157, 1.088, 9.42], [2.157, 6.636, 9.42], [2.157, 12.185, 9.42], [2.711, 3.862, 9.42], [2.711, 9.411, 9.42], [2.711, 14.96, 9.42], [3.686, 2.398, 9.815], [3.686, 7.946, 9.815], [3.686, 13.495, 9.815], [1.182, 5.172, 9.814], [1.182, 10.72, 9.814], [1.182, 16.269, 9.814], [4.518, 0.518, 10.628], [4.518, 6.066, 10.628], [4.518, 11.615, 10.628], [0.35, 3.292, 10.628], [0.35, 8.84, 10.628], [0.35, 14.389, 10.628], [2.776, 2.232, 11.732], [2.783, 7.779, 11.713], [2.778, 13.329, 11.71], [2.088, 5.001, 11.73], [2.086, 10.553, 11.706], [2.089, 16.105, 11.722], [3.612, 0.363, 12.545], [3.621, 5.904, 12.527], [3.62, 11.453, 12.513], [1.258, 3.135, 12.566], [1.248, 8.679, 12.514], [1.25, 14.231, 12.527], [4.605, 4.448, 12.953], [4.597, 9.992, 12.936], [4.604, 15.549, 12.939], [0.258, 1.676, 12.946], [0.272, 7.22, 12.941], [0.263, 12.77, 12.935], [1.933, 3.502, 14.325], [1.964, 9.138, 14.232], [1.956, 14.655, 14.259], [2.92, 0.763, 14.298], [2.917, 6.352, 14.254], [2.891, 11.899, 14.228], [0.189, 5.339, 15.869], [0.244, 10.95, 15.867], [0.258, 16.462, 15.924], [4.666, 2.542, 15.979], [4.658, 8.158, 15.923], [4.572, 13.718, 15.875], [1.247, 3.82, 16.083], [1.287, 9.386, 15.977], [1.263, 14.859, 16.012], [3.598, 0.982, 16.059], [3.572, 6.614, 16.012], [3.569, 12.124, 15.976], [2.271, 2.119, 16.982], [2.186, 7.736, 16.748], [2.093, 13.136, 16.744], [2.632, 4.991, 16.8], [2.73, 10.436, 16.745], [2.706, 15.917, 16.826], [4.822, 17.515, 18.766], [4.872, 15.148, 18.746], [4.819, 12.773, 18.725], [4.866, 10.396, 18.706], [4.821, 8.013, 18.691], [4.886, 5.632, 18.7], [4.816, 19.899, 18.717], [7.268, 17.543, 18.626], [7.277, 15.189, 18.593], [7.287, 12.797, 18.584], [7.27, 10.388, 18.604], [7.259, 7.983, 18.607], [7.348, 5.592, 18.597], [7.215, 19.899, 18.626], [6.053, 18.715, 20.432], [6.073, 16.339, 20.428], [6.076, 13.969, 20.402], [6.076, 11.579, 20.405], [6.053, 9.2, 20.398], [6.085, 6.812, 20.405], [6.064, 4.433, 20.405], [3.611, 18.715, 20.425], [3.609, 16.349, 20.415], [3.611, 13.962, 20.412], [3.619, 11.586, 20.398], [3.606, 9.192, 20.401], [3.64, 6.814, 20.399], [3.618, 4.437, 20.42], [4.843, 17.523, 22.202], [4.843, 15.145, 22.202], [4.843, 12.768, 22.202], [4.843, 10.39, 22.202], [4.843, 8.012, 22.202], [4.843, 5.634, 22.202], [4.843, 19.901, 22.202], [7.277, 17.523, 22.202], [7.277, 15.145, 22.202], [7.277, 12.768, 22.202], [7.277, 10.39, 22.202], [7.277, 8.012, 22.202], [7.277, 5.634, 22.202], [7.277, 19.901, 22.202], [6.06, 18.712, 23.935], [6.06, 16.334, 23.935], [6.06, 13.956, 23.935], [6.06, 11.578, 23.935], [6.06, 9.2, 23.935], [6.06, 6.822, 23.935], [6.06, 4.445, 23.935], [3.626, 18.712, 23.935], [3.626, 16.334, 23.935], [3.626, 13.956, 23.935], [3.626, 11.578, 23.935], [3.626, 9.2, 23.935], [3.626, 6.822, 23.935], [3.626, 4.445, 23.935]]}, "run_times": ["search of a film's placings with PET-MAD (140 atoms): 146 s on 16 vCPUs (AMD EPYC).", "r²SCAN+rVV10 relaxation of a slab (140 atoms): 797 s on 60 vCPUs (Intel Xeon).", "r²SCAN+rVV10 relaxation of a slab, 4 runs (56 to 84 atoms): 59 to 627 s each on 16 vCPUs (AMD EPYC, Intel Xeon).", "r²SCAN+rVV10 levels of a slab (140 atoms): 227 s on 60 vCPUs (AMD EPYC)."]}